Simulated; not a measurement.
{"formula": "GdH2", "space_group": "Fm-3m", "property": "magnetic moments under pressure", "method": {"name": "r²SCAN, from cells of slightly less and more volume with the shape and atoms relaxed, at 0 K", "program": "dft", "known_error": "In our tests of r²SCAN on three strongly magnetic metals, the net moment's fall with pressure was within 12% of the measured one in two of them, but three times too small in YFe₂, and in 29 crystals whose d ln m/d ln V was 1 or more, another meta-GGA found no magnetic order in half, and typically differed by a factor of two in the rest."}, "notes": ["The remaining notes are on the crystal's structure and ground state.", "r²SCAN can choose the wrong magnetic order in a metal."], "caution": "The crystal's structure or ground state is in some doubt; see the notes after the results.", "structure": {"cell": {"a": 5.288}, "sites": [["Gd", "4a", 0, 0, 0], ["H", "8c", 0.25, 0.25, 0.25]], "relaxed_in": "r²SCAN", "starting_structure": "a measured one from the Crystallography Open Database"}, "values": {"log_moment_slope_with_log_volume": 0.06, "hydrostatic_bulk_modulus_GPa": 80.2}, "ground_state": {"method": "r²SCAN", "program": "dft", "energy_above_hull_meV_per_atom": 0, "magnetic_order": "antiferromagnetic"}, "notes_on_the_results": {"notes": ["With 2% less and more volume (steps of 0.02 in ln V), and the shape and atoms relaxed, in the same magnetic order, the pressure changes by +1.66 and −1.54 GPa, which is a bulk modulus of 80.2 GPa.", "The integral of the spin density's size, which is 2.46 μB per atom, changes by −0.11% when squeezed and by +0.11% when stretched, so d ln m/d ln V is 0.06.", "The remaining notes are on the crystal's structure and ground state.", "In its magnetic order, a distortion strains the crystal by up to 0.3%, which is averaged out in the structure that is given."]}, "run_times": {"this_property": ["r²SCAN relaxation in a fixed cell, 5 runs (6 atoms, 1,323 k-points, spin-polarised): from 7 s (1 step) to 8 s (3 steps) on 16 vCPUs (AMD EPYC), summing to 38 s."]}}